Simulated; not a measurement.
{"formula": "NaTaF6", "space_group": "Fm-3m", "property": "effective masses", "method": {"name": "r²SCAN without spin–orbit coupling or phonons, as the bare bands' conductivity masses, averaged over each edge's carriers at 300 K", "program": "The DFT code and BoltzTraP2 26.3.1"}, "notes": ["The distance to the next band is the least at one k-point, among the states within 0.1 eV of the edge.", "Spin–orbit coupling on its heavy atoms can change the masses markedly.", "The remaining notes are on the crystal's structure and ground state.", "The gap of a halide in r²SCAN is typically 25 to 35% too narrow, by our tests.", "With spin–orbit coupling a gap in r²SCAN is usually too narrow, so it needn't be nearer the real one than the gap without."], "caution": "Some of these results are doubtful; see the notes after them.", "structure": {"cell": {"a": 8.352}, "sites": [["Na", "4a", 0, 0, 0], ["Ta", "4b", 0.5, 0.5, 0.5], ["F", "24e", 0.2719, 0, 0]], "relaxed_in": "r²SCAN", "starting_structure": "a calculated one, made by putting other elements into a structure from the Materials Project or the Crystallography Open Database and relaxing it with the learned potential PET-OMat"}, "values": {"electron_mass_mₑ": 18, "electron_density_of_states_mass_mₑ": 32, "effective_density_of_conduction_states_at_300_K_per_cm3": 4.5e+21, "conduction_bottom_at": "Γ", "distance_to_the_next_conduction_band_eV": 0.0, "hole_mass_mₑ": 7.6, "hole_density_of_states_mass_mₑ": 25, "effective_density_of_valence_states_at_300_K_per_cm3": 3.1e+21, "valence_top_at": "Γ", "distance_to_the_next_valence_band_eV": 0.0}, "ground_state": {"method": "r²SCAN", "program": "dft", "energy_above_hull_meV_per_atom": 0, "magnetic_order": "none"}, "notes_on_the_results": {"notes": ["Three bands meet at the conduction bottom, to within 5 meV.", "Three bands meet at the valence top, to within 5 meV."], "on_the_method": {"known_error": "We have no test on bands as narrow as its electrons' and holes', whose masses depend strongly on the functional, and whose real carriers often hop as small polarons."}}, "run_times": {"this_property": ["r²SCAN single point with band energies, 4 runs (8 atoms, 4×4×4 k-mesh): from 4 s (bands at 1 k-point) to 10 s (bands at 102 k-points) on 4 vCPUs (AMD EPYC), summing to 25 s.", "r²SCAN single point with band energies, 2 runs (8 atoms, 4×4×4 k-mesh, bands at 320 k-points): 5 to 6 s each on 16 vCPUs (AMD EPYC).", "BoltzTraP2, band interpolation and Boltzmann transport (8 atoms, 7 bands, 128 irreducible k-points): 7 s on 4 vCPUs (Intel Xeon).", "Together these used 5.1 vCPU-minutes."]}}